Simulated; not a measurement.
{"formula": "CdGa2Te4", "space_group": "I-4", "property": "Seebeck coefficient against doping and temperature", "of": {"carriers": "holes"}, "method": {"name": "Boltzmann equation at a constant relaxation time, on r²SCAN's bands with spin–orbit coupling and without rVV10", "program": "The DFT code and BoltzTraP2 26.3.1", "known_error": "In our only tests with gaps over 1 eV in r²SCAN, on three oxides and TiCoSb, whose gaps reach 2.2 eV, it fell short of all 14 measured coefficients, typically by a third."}, "notes": ["BoltzTraP2 interpolated the bands from 262 k-points that symmetry leaves distinct, and misses further points near the edges by about 1 meV.", "Each mass is that of one parabolic band with as many holes and the same conductivity or Seebeck coefficient.", "The values without an axis are for grains of all orientations side by side.", "While one sign of carrier conducts, the coefficient depends on how the relaxation time changes with energy, and not on its length. The second set of values has scattering in proportion to the density of states, which in doped crystals missed measurements by more, nearly always falling short, and sometimes had the wrong sign.", "Doping only moves the Fermi level in the static crystal's bands, which is crude at 10²¹ per cm³. Phonon drag and polarons are left out, and whether the crystal can be so doped or so heated isn't calculated.", "The remaining notes are on the crystal's structure and ground state.", "The gap in r²SCAN+rVV10 is typically 20 to 30% too narrow, by our tests.", "With spin–orbit coupling a gap in r²SCAN+rVV10 is usually too narrow, so it needn't be nearer the real one than the gap without."], "values": {"net_doping_per_cm3": [1e+18, 1e+19, 1e+20, 1e+21], "seebeck_coefficient_microvolt_per_K": {"300 K": [398, 227, 119, 39], "600 K": [562, 369, 201, 76], "900 K": [641, 445, 259, 106]}, "seebeck_coefficient_with_scattering_by_density_of_states_microvolt_per_K": {"300 K": [276, 104, 47, 13], "600 K": [422, 233, 99, 27], "900 K": [513, 319, 152, 42]}, "seebeck_coefficient_by_axis_microvolt_per_K": {"a": {"300 K": [386, 216, 116, 39], "600 K": [555, 363, 198, 74], "900 K": [636, 441, 256, 101]}, "c": {"300 K": [432, 255, 124, 40], "600 K": [577, 382, 206, 80], "900 K": [650, 454, 265, 115]}}, "conductivity_over_relaxation_time_1e18_per_ohm_m_s": {"300 K": [0.057, 0.51, 4.0, 33], "600 K": [0.042, 0.42, 3.8, 32], "900 K": [0.037, 0.37, 3.6, 30]}, "conductivity_over_relaxation_time_by_axis_1e18_per_ohm_m_s": {"a": {"300 K": [0.063, 0.54, 4.0, 33], "600 K": [0.043, 0.42, 3.8, 32], "900 K": [0.037, 0.37, 3.5, 29]}, "c": {"300 K": [0.044, 0.43, 4.0, 34], "600 K": [0.04, 0.4, 3.9, 33], "900 K": [0.037, 0.37, 3.7, 32]}}, "undoped_seebeck_coefficient_microvolt_per_K": {"900 K": -225}, "undoped_seebeck_coefficient_with_scattering_by_density_of_states_microvolt_per_K": {"900 K": -37}, "undoped_seebeck_coefficient_by_axis_microvolt_per_K": {"a": {"900 K": -263}, "c": {"900 K": -140}}, "undoped_conductivity_over_relaxation_time_1e18_per_ohm_m_s": {"900 K": 0.0015}, "undoped_conductivity_over_relaxation_time_by_axis_1e18_per_ohm_m_s": {"a": {"900 K": 0.0015}, "c": {"900 K": 0.0014}}, "undoped_carriers_of_each_sign_per_cm3": {"900 K": 1.5e+16}, "fermi_level_below_the_valence_band_top_eV": {"300 K": [-0.05, 0.02, 0.12, 0.35], "600 K": [-0.18, -0.06, 0.08, 0.33], "900 K": [-0.34, -0.16, 0.03, 0.31]}, "conductivity_mass_in_electron_masses": {"300 K": [0.5, 0.56, 0.71, 0.84], "600 K": [0.67, 0.68, 0.73, 0.88], "900 K": [0.76, 0.76, 0.79, 0.94]}, "seebeck_mass_in_electron_masses": {"300 K": [0.48, 0.56, 0.96, 1.3], "600 K": [0.85, 0.88, 1.0, 1.3], "900 K": [1.1, 1.1, 1.1, 1.3]}, "highest_power_factor_over_relaxation_time_1e10_W_per_m_K2_s": {"300 K": 6.2, "600 K": 20, "900 K": 36}, "doping_at_that_power_factor_per_cm3": {"300 K": 2e+20, "600 K": 5e+20, "900 K": 6e+20}, "seebeck_coefficient_at_that_power_factor_microvolt_per_K": {"300 K": 85, "600 K": 111, "900 K": 135}, "with_a_coefficient_of_at_least_100_microvolt_per_K": {"highest_power_factor_over_relaxation_time_1e10_W_per_m_K2_s": {"300 K": 6.1}, "doping_at_that_power_factor_per_cm3": {"300 K": 2e+20}, "seebeck_coefficient_at_that_power_factor_microvolt_per_K": {"300 K": 101}}, "gap_of_these_bands_eV": 1.36}, "structure": {"cell": {"a": 6.166, "c": 11.767}, "sites": [["Cd", "2a", 0, 0, 0], ["Ga", "2b", 0, 0, 0.5], ["Ga", "2c", 0, 0.5, 0.25], ["Te", "8g", 0.2238, 0.2481, 0.6386]], "relaxed_in": "r²SCAN+rVV10", "starting_structure": "a measured one from the Crystallography Open Database"}, "ground_state": {"method": "r²SCAN+rVV10", "program": "dft", "energy_above_hull_meV_per_atom": 0, "magnetic_order": "none"}, "notes_on_the_results": {"notes": ["The bands have a gap of 1.36 eV, against a gap of 1.63 eV without spin–orbit coupling.", "Within 0.3 eV of their top, the valence bands have maxima at Γ (one valley) and at Γ (one valley, 0.11 eV lower).", "The undoped values hang on the gap, and the coefficient above all on the assumption that electrons and holes have the same relaxation time. At 900 K they hold only for a perfect crystal, since a real one's defects can outnumber so few carriers. At 300 and 600 K the gap is too wide for the sums to give them.", "The highest power factor is sought among the dopings of 10¹⁷ to 10²¹ per cm³ that give the coefficient the carriers' own sign, and leave the Fermi level within 0.5 eV of the gap. At 300 K its coefficient is under 100 μV/K in size, so the carriers' own conduction of heat would leave a poor thermoelectric."]}, "run_times": {"this_property": ["r²SCAN single point, 2 runs (7 atoms): 6 s (4×4×4 k-mesh) and 16 s (200 k-points) on 4 vCPUs.", "r²SCAN single point with band energies, 2 runs (7 atoms, 4×4×4 k-mesh): 24 s (bands at 28 k-points) and 32 s (bands at 62 k-points) on 4 vCPUs (Intel Xeon Platinum 8488C).", "r²SCAN+SOC single point with band energies, 3 runs (7 atoms, 4×4×4 k-mesh): from 17 s (bands at 34 k-points) to 41 s (bands at 125 k-points) on 16 vCPUs (AMD EPYC), summing to 98 s.", "r²SCAN+SOC single point with band energies (7 atoms, 4×4×4 k-mesh, bands at 8 k-points): 22 s on 4 vCPUs (AMD EPYC).", "BoltzTraP2, band interpolation and Boltzmann transport (7 atoms, 14 bands, 262 irreducible k-points): 15 s on 4 vCPUs (AMD EPYC).", "BoltzTraP2, band interpolation and search for valleys (7 atoms, 14 bands, 262 irreducible k-points): 16 s on 4 vCPUs (AMD EPYC).", "Together these used 35 vCPU-minutes."]}}